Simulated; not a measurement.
{"formula": "BaSiH6", "space_group": "R-3m", "property": "relaxed structure and formation energy", "method": {"name": "r²SCAN", "program": "dft", "known_error": "On compounds other than oxides and halides in our tests, it missed measured formation enthalpies by 0.06 eV per atom and volumes by 1.6% on average. Its competing phases and elements may have used any of our builds. Put on one zero, their energies agreed within 0.13 meV per atom in nine of ten, but about one magnetic run in fifty ended in another state."}, "notes": ["A learned potential took the relaxation's first steps, and DFT finished it. No distortion of lower symmetry was looked for, except any that an order of spins or orbitals brings, so the crystal may be unstable against one.", "The hull is built from a list of measured and predicted phases of these elements, in the same method. Most of those were relaxed by a learned potential and then loosely by DFT, which in a few left the potential's cell as it was.", "The formation energy leaves out zero-point energy, which matters with so much hydrogen.", "The formation energy is relative to bcc Ba, diamond Si and H₂ molecules.", "The gap in r²SCAN is typically 20 to 30% too narrow, by our tests."], "values": {"formation_energy_eV_per_atom": -0.303, "energy_above_hull_meV_per_atom": 18, "cohesive_energy_eV_per_atom": 2.89, "band_gap_eV": 2.51, "gap_is_direct": false, "least_direct_gap_eV": 3.56, "density_g_per_cm3": 3.19, "volume_Å3_per_atom": 11.16, "magnetic_order": "none", "dimensions_of_bonding": 3, "is_polar": false, "nearest_neighbours_Å": {"Si–H": 1.59, "Ba–H": 2.66}, "neighbours": {"Ba": "12 H (6 at 2.66 and 6 at 2.69 Å)", "Si": "6 H at 1.59 Å [SiH₆ octahedron]", "H": "1 Si at 1.59 Å and 2 Ba at 2.66 and 2.69 Å"}, "shortest_distances_of_other_pairs_Å": {"Ba–Si": 3.28}, "lowest_mixture_of_other_formulas": [{"formula": "SiH4", "space_group": "P2_1/c", "share_of_atoms": 0.625, "formation_energy_eV_per_atom": -0.004, "structure_is_from": "the Materials Project"}, {"formula": "BaH2", "space_group": "Pnma", "share_of_atoms": 0.375, "formation_energy_eV_per_atom": -0.637, "structure_is_from": "the Materials Project"}], "energy_above_that_mixture_meV_per_atom": -62}, "structure": {"cell": {"a": 6.861, "c": 6.567}, "sites": [["Ba", "3a", 0, 0, 0], ["Si", "3b", 0, 0, 0.5], ["H", "18h", 0.1074, 0.8926, 0.6451]], "relaxed_in": "r²SCAN", "before_relaxation": {"source": "a calculated one from the Alexandria database", "space_group": "R-3m", "cell": {"a": 6.834, "c": 6.556}, "sites": [["Ba", "3a", 0, 0, 0], ["Si", "3b", 0, 0, 0.5], ["H", "18h", 0.1083, 0.8917, 0.6459]]}}, "notes_on_the_results": {"notes": ["Through its 12 H, Ba shares faces with 2 Si, edges with 6 Ba, and corners with 6 Si. Through its 6 H, Si shares faces with 2 Ba, and corners with 6 Ba.", "The crystal lies 18 meV per atom above another structure of this formula, one from our own calculations in space group C2/c. That structure has a formation energy of −0.321 eV per atom and 11.0 Å³ per atom, and is listed with 16 atoms in its primitive cell. On its own mesh of k-points, that structure's gap is 3.1 eV in r²SCAN.", "The relaxed crystal is itself among the listed phases, one from Alexandria.", "No moments survive from a start with parallel spins.", "The band gap is indirect, from the zone-boundary point k = (0.5, 0, 0.5) to Γ. The least direct gap lies at a point near k = (0, 0, 0.28). Here k is in the reciprocal axes of the conventional cell."]}, "run_times": {"relaxation_and_ground_state": ["The learned potential PET-MAD, first guess at the structure, which DFT may not use (8 atoms): 14 s on 4 vCPUs (AMD EPYC).", "r²SCAN single point, 2 runs (8 atoms): 4 s (8×8×8 k-mesh) and 8 s (5×5×5 k-mesh, spin-polarised) on 4 vCPUs.", "r²SCAN relaxation (8 atoms, 5×5×5 k-mesh, 6 steps): 9 s on 4 vCPUs (Intel Xeon).", "r²SCAN single point with band energies, 3 runs (8 atoms, 5×5×5 k-mesh): from 6 s (bands at 26 k-points) to 9 s (bands at 82 k-points) on 4 vCPUs (Intel Xeon), summing to 21 s.", "Together these used 3.7 vCPU-minutes."]}}